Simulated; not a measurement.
{"formula": "PdCu6Ge2", "space_group": "Immm", "property": "plasma frequency and Fermi velocity", "method": {"name": "r²SCAN", "program": "The DFT code and BoltzTraP2 26.3.1", "known_error": "In our tests on 28 metals, its plasma frequencies missed the measured ones by 13% in the median and were mostly too high, most of all in the magnets Fe and FeSn, at 1.7 and 2.6 times the measured."}, "notes": ["BoltzTraP2 interpolated the bands from 306 irreducible k-points. The sums over the Fermi surface are at 300 K, without spin–orbit coupling. The plasma frequency is Drude's, unscreened. All electrons are taken to have one mean free path λ, which isn't calculated. Correlations that make electrons heavier are left out."], "values": {"plasma_frequency_eV": 5.42, "rms_fermi_velocity_1e5_m_per_s": 7.98, "resistivity_times_mean_free_path_1e-16_ohm_m2": 14.3, "lowest_plasma_frequency_eV": 3.42, "highest_plasma_frequency_eV": 7.21, "resistivity_times_mean_free_path_along_best_axis_1e-16_ohm_m2": 8.66, "resistivity_times_mean_free_path_along_worst_axis_1e-16_ohm_m2": 29.9}, "structure": {"cell": {"a": 4.017, "b": 4.935, "c": 12.012}, "sites": [["Pd", "2a", 0, 0, 0], ["Cu", "4i", 0, 0, 0.215], ["Cu", "8l", 0, 0.2572, 0.3953], ["Ge", "4j", 0.5, 0, 0.3556]], "relaxed_in": "r²SCAN", "starting_structure": "a calculated one from the Alexandria database"}, "ground_state": {"method": "r²SCAN", "program": "dft", "energy_above_hull_meV_per_atom": 109, "magnetic_order": "none"}, "notes_on_the_results": {"notes": ["The plasma frequency is 7.21 eV along a, 4.96 along b and 3.42 along c, with a root mean square of 5.42. On their own k-mesh, these sums have 0.23 states per eV and atom at the Fermi level.", "The resistivity times λ is 8.66 × 10⁻¹⁶ Ω m² along a, 16.4 along b and 29.9 along c, with a harmonic mean of 14.3."]}, "run_times": {"this_property": ["r²SCAN single point with band energies (9 atoms, 432 k-points, bands at 110 k-points): 25 s on 4 vCPUs (Intel Xeon).", "r²SCAN single point with band energies, 2 runs (9 atoms, 432 k-points): 17 s (bands at 306 k-points) and 21 s (bands at 320 k-points) on 16 vCPUs (Intel Xeon).", "BoltzTraP2, band interpolation and Boltzmann transport, 2 runs (9 atoms, 4 bands): 8 s (306 irreducible k-points) and 9 s (110 irreducible k-points) on 4 vCPUs (AMD EPYC).", "Together these used 13 vCPU-minutes."]}}